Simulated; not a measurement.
{"material": "amorphous Hf₃₇La₃₇Al₂₆ oxide", "family": "amorphous high-κ oxides", "design": {"base": "Al", "second": "Hf", "second_percent": 37, "third": "La", "third_percent": 37, "fourth": null, "fourth_percent": 0, "nitrogen": 0}, "nominal_atomic_percent": {"Al": 9.68, "Hf": 13.78, "La": 13.78, "O": 62.76}, "method": "One cell of this glass, which learned potentials quenched from the melt and DFT then relaxed. One cell's values scatter about the glass's. Springs kept the hot anions from pairing. So fast a quench leaves more disorder than a real glass has, and the composition may really crystallise or unmix. VASP then calculated the cells in r²SCAN+rVV10 at one k-point, without spin. A cell counts as relaxed if no force is over 0.15 eV/Å. A learned potential proposes how the ions follow a strain or a field, and directions in which it slides are pinned. That can leave one cell's modulus a fifth too high. The moduli are Voigt's averages, an upper bound. Neighbours are counted within 1.32 times the cation's usual distance to its three nearest anions, and their means are over the cations. The mean bond length averages each kind of bond's median. The formation energy is from the elements' crystals and molecules, whose runs had their own cutoff and k-meshes, with no correction. The electrons' responses are plain r²SCAN's. The spectrum is of independent electrons on a finer mesh, with the empty bands raised by HSE06's shift. Tauc's line is fitted where α is 30,000 to 200,000 per cm, and no gap is given where it ends well below the cells' lowest transitions. The index is at 633 nm, from ε∞ in a finite field, with that spectrum's dispersion.", "check_against_measurements": {"summary": "Against measurements on dense films and bulk glasses of oxides and oxynitrides, this method's mean error, and its root-mean-square error in a change, were: density 1% low and 5% (45 cases); Young's modulus 18% low and 21% (29 cases); index 1% high and 3% (34 cases); dielectric constant κ 3% low and 37% (76 cases); Tauc gap 13% low and 23% (31 cases, and 1 with no value). Over amorphous materials of all sorts, they were 1% high and 2% for 50 bond lengths, and 1% high and 13% for 53 coordination numbers. No formation energy or thermal conductivity was compared.", "properties": {"density": {"bar": "met", "least_change_taken_as_resolved": "12%"}, "Young's modulus": {"bar": "missed, with an error in a change of 21% (23% among films), against a bar of 11% and 64% for predicting no change", "least_change_taken_as_resolved": "26%"}, "refractive index": {"bar": "missed, with an error in a change of 4.1% among films, against a bar of 3.5% and 19% for predicting no change", "least_change_taken_as_resolved": "7%"}, "dielectric constant κ": {"bar": "missed, with an error in a change of 37% (45% among films), against a bar of 15% and 90% for predicting no change", "least_change_taken_as_resolved": "57%"}, "Tauc gap": {"bar": "missed, with an error in a change of 23%, against a bar of 9% and 39% for predicting no change", "least_change_taken_as_resolved": "26%"}, "mean bond length": {"bar": "missed, with an error in a change of 2.7% among films, against a bar of 2% and 22% for predicting no change", "least_change_taken_as_resolved": "4%"}, "mean coordination number": {"bar": "missed, with an error in a change of 13% (15% among films), against a bar of 10% and 69% for predicting no change", "least_change_taken_as_resolved": "17%"}}}, "known_limit": "In the comparison with measurements, five of nine films with much La or Zr had a calculated κ of 1.6 to 1.8 times the measured one, though two of LaLuO₃ had a third too little. So a rise in κ that comes from adding either may not be real.", "atoms_in_the_cell": {"Al": 10, "Hf": 14, "La": 14, "O": 64}, "density_g_per_cm3": 6.831, "youngs_modulus_gpa": 117.856, "mean_coordination": 6.026, "mean_bond_length_angstrom": 2.224, "formation_energy_ev_per_atom": -3.642, "static_dielectric_constant": 18.163, "refractive_index": 1.983, "tauc_gap_ev": 5.736, "bulk_modulus_gpa": 106.626, "shear_modulus_gpa": 44.786, "electronic_dielectric_constant": 3.831, "hse06_gap_between_levels_at_gamma_ev": 5.474, "failures": [], "structure_from_the_learned_potential": {"cubic_cell_side_angstrom": 11.196, "positions_angstrom": {"Al": [[4.505, 6.519, 9.701], [10.395, 1.811, 3.589], [11.154, 9.883, 5.888], [6.821, 7.784, 8.291], [10.821, 0.636, 0.843], [0.973, 3.795, 0.706], [10.524, 6.635, 0.065], [2.749, 0.273, 6.27], [9.432, 1.322, 6.334], [7.813, 7.855, 2.237]], "Hf": [[8.206, 9.65, 10.662], [6.921, 2.572, 8.577], [2.786, 0.905, 0.394], [0.762, 6.67, 6.009], [10.668, 10.959, 8.933], [6.628, 1.757, 0.481], [4.001, 3.929, 0.039], [1.601, 5.462, 9.019], [10.178, 7.799, 8.515], [7.584, 2.394, 3.335], [1.053, 3.264, 5.69], [9.827, 3.195, 10.149], [1.522, 2.224, 8.81], [8.847, 10.313, 3.396]], "La": [[3.575, 2.453, 3.34], [4.386, 4.721, 6.74], [5.897, 0.318, 6.076], [7.242, 7.84, 5.278], [5.996, 5.387, 3.138], [3.713, 8.348, 6.06], [8.864, 4.764, 6.652], [2.276, 6.237, 2.366], [1.751, 9.906, 3.262], [5.018, 10.233, 9.236], [4.976, 9.771, 2.152], [9.908, 5.508, 2.972], [7.357, 5.506, 10.665], [1.857, 8.9, 10.803]], "O": [[10.262, 2.849, 6.218], [7.946, 1.458, 7.179], [10.395, 11.135, 6.854], [2.782, 4.033, 5.0], [4.107, 9.523, 4.217], [5.603, 1.128, 8.311], [5.831, 6.372, 8.554], [1.686, 10.161, 5.722], [6.196, 7.815, 2.903], [5.944, 3.393, 10.292], [3.602, 5.068, 9.159], [9.439, 3.247, 3.301], [0.09, 7.21, 1.502], [6.078, 8.917, 7.16], [8.184, 2.043, 10.346], [10.875, 5.981, 7.759], [0.669, 4.58, 2.254], [8.019, 5.621, 4.641], [1.758, 7.499, 4.495], [2.319, 2.742, 1.175], [3.904, 1.135, 5.268], [10.912, 2.372, 0.553], [8.33, 7.168, 7.608], [8.991, 1.082, 4.589], [10.737, 8.25, 6.427], [6.739, 11.03, 10.862], [7.184, 3.394, 1.653], [6.463, 3.855, 7.16], [9.256, 7.622, 10.466], [0.492, 6.937, 9.942], [0.842, 1.936, 4.137], [3.609, 7.999, 9.592], [7.945, 6.251, 1.627], [2.204, 5.14, 0.08], [1.726, 1.542, 6.915], [8.889, 8.184, 3.583], [7.03, 0.774, 2.339], [0.659, 3.826, 9.916], [9.954, 0.612, 2.341], [0.44, 9.236, 8.747], [0.007, 5.06, 5.144], [8.136, 9.42, 1.508], [5.118, 6.432, 5.308], [9.045, 9.662, 8.779], [8.525, 4.176, 8.928], [2.319, 6.565, 7.237], [1.128, 10.971, 1.09], [3.306, 0.3, 2.363], [9.919, 10.901, 10.854], [1.674, 3.958, 7.58], [3.129, 2.366, 9.968], [3.777, 10.427, 11.112], [2.882, 8.454, 1.728], [4.681, 1.953, 0.83], [5.1, 5.827, 0.018], [4.121, 4.511, 2.095], [10.644, 10.072, 4.237], [1.387, 0.372, 9.765], [10.625, 1.842, 8.825], [3.859, 10.485, 7.203], [6.002, 3.075, 4.23], [6.723, 8.485, 9.91], [7.321, 10.144, 4.649], [9.878, 4.974, 0.088]]}}, "structure_relaxed_by_dft": {"cubic_cell_side_angstrom": 11.173, "positions_angstrom": {"Al": [[4.495, 6.492, 9.67], [10.383, 1.806, 3.583], [11.127, 9.863, 5.859], [6.805, 7.767, 8.259], [10.793, 0.628, 0.841], [0.965, 3.8, 0.69], [10.502, 6.639, 0.074], [2.736, 0.282, 6.261], [9.417, 1.314, 6.316], [7.8, 7.834, 2.216]], "Hf": [[8.19, 9.632, 10.634], [6.913, 2.559, 8.565], [2.773, 0.897, 0.39], [0.76, 6.654, 6.005], [10.638, 10.941, 8.913], [6.61, 1.754, 0.481], [3.991, 3.907, 0.02], [1.606, 5.464, 9.0], [10.158, 7.789, 8.495], [7.574, 2.371, 3.333], [1.041, 3.264, 5.679], [9.815, 3.185, 10.129], [1.513, 2.222, 8.789], [8.818, 10.291, 3.369]], "La": [[3.539, 2.457, 3.33], [4.371, 4.708, 6.714], [5.88, 0.302, 6.071], [7.191, 7.83, 5.239], [5.989, 5.352, 3.106], [3.698, 8.336, 6.086], [8.827, 4.75, 6.626], [2.295, 6.201, 2.4], [1.766, 9.859, 3.262], [4.998, 10.185, 9.233], [5.013, 9.79, 2.169], [9.894, 5.511, 2.97], [7.345, 5.502, 10.622], [1.848, 8.86, 10.816]], "O": [[10.246, 2.84, 6.201], [7.937, 1.468, 7.163], [10.368, 11.101, 6.834], [2.749, 4.066, 4.96], [4.165, 9.537, 4.258], [5.605, 1.105, 8.318], [5.801, 6.363, 8.499], [1.683, 10.142, 5.714], [6.185, 7.782, 2.881], [5.93, 3.377, 10.276], [3.609, 5.03, 9.139], [9.419, 3.247, 3.314], [0.106, 7.227, 1.504], [6.059, 8.914, 7.142], [8.173, 2.031, 10.333], [10.873, 5.97, 7.748], [0.674, 4.572, 2.249], [7.989, 5.615, 4.623], [1.768, 7.49, 4.498], [2.307, 2.742, 1.149], [3.891, 1.16, 5.278], [10.893, 2.361, 0.549], [8.314, 7.143, 7.588], [8.972, 1.071, 4.579], [10.722, 8.237, 6.419], [6.707, 10.994, 10.856], [7.166, 3.391, 1.664], [6.439, 3.843, 7.149], [9.235, 7.623, 10.45], [0.481, 6.928, 9.924], [0.858, 1.927, 4.128], [3.568, 7.952, 9.563], [7.95, 6.237, 1.598], [2.201, 5.142, 0.067], [1.708, 1.544, 6.895], [8.873, 8.164, 3.565], [7.022, 0.751, 2.328], [0.671, 3.82, 9.894], [9.92, 0.619, 2.333], [0.442, 9.222, 8.748], [11.16, 5.063, 5.126], [8.102, 9.4, 1.495], [5.096, 6.424, 5.291], [9.016, 9.65, 8.739], [8.505, 4.162, 8.911], [2.334, 6.548, 7.22], [1.119, 10.933, 1.102], [3.304, 0.3, 2.367], [9.887, 10.871, 10.833], [1.67, 3.953, 7.56], [3.133, 2.354, 9.936], [3.762, 10.39, 11.105], [2.902, 8.412, 1.756], [4.664, 1.943, 0.837], [5.105, 5.815, 0.011], [4.109, 4.504, 2.078], [10.628, 10.052, 4.208], [1.368, 0.387, 9.773], [10.597, 1.845, 8.796], [3.832, 10.478, 7.216], [5.985, 3.053, 4.221], [6.711, 8.449, 9.88], [7.278, 10.135, 4.607], [9.887, 4.966, 0.088]]}}, "run_times": ["melt and quench on the learned potential PET-MAD-S 1.6 (with VASP's single points, to correct its pressure), 6 runs (102 atoms): 4,967 to 7,287 s each on 4 vCPUs (AMD EPYC, Intel Xeon).", "r²SCAN+rVV10 relaxation in VASP, 6 runs (102 atoms): 626 to 1,344 s each on 16 vCPUs (AMD EPYC, Intel Xeon).", "r²SCAN response to a field in VASP, 4 runs (102 atoms): 2,792 to 3,527 s each on 16 vCPUs (AMD EPYC).", "r²SCAN+rVV10 force constants in VASP, 4 runs (102 atoms): 794 to 2,473 s each on 16 vCPUs (AMD EPYC).", "r²SCAN+rVV10 elastic constants in VASP, 6 runs (102 atoms): 1,375 to 3,551 s each on 16 vCPUs (AMD EPYC, Intel Xeon).", "HSE06 levels in VASP, 4 runs (102 atoms): 320 to 505 s each on 16 vCPUs (AMD EPYC, Intel Xeon).", "r²SCAN optical spectrum in VASP, 4 runs (102 atoms): 1,114 to 1,956 s each on 16 vCPUs (AMD EPYC)."]}